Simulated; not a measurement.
{"formula": "Sc4GeAs2P", "space_group": "P2/m", "property": "orbital make-up of the electronic states", "method": {"name": "r²SCAN, with Löwdin's projections of the states", "program": "our DFT code", "known_error": "In our tests on 61 crystals, our DFT code and VASP agreed within 0.05 eV on a centre and 1 point on a share nine times in ten, but another choice of orbitals often changes a share by 10 to 60% of itself, and typically moves a centre by 0.1 eV, or by 0.3 for an early metal's d and 0.7 for a metal's p."}, "notes": ["Our DFT code projects the states on free atoms' orbitals, made orthogonal by Löwdin's method, and our own script averages over energy, so counts and shares are approximate.", "A shell's centre is the mean energy of the middle 80% of its filled states, over all its element's atoms, and its marks are the means around their 10% and 90% points. Its count includes its share of the bonds, so a formally empty shell has one too.", "Energies are from the Fermi level, and states are counted down to −17 eV. A shell may have gaps between its marks, so its centre is a mean and needn't be a level. Weight in a distant band can pull a mark far out, and the centre too.", "Densities of states are of both spins, and are converged to about 5%, except beside narrow peaks and in dips. Those at the Fermi level are averaged over about 0.1 eV, so beside a steep edge they take in its tail.", "The rest of the states lies in shells that aren't named, such as most elements' outer s, or in no orbital, as between the atoms. Most metals' empty p shells aren't projected on, so their neighbours' counts and shares take in part of that weight.", "The d shell of Sc is wide enough to take in part of the neighbours' states, so its weight in the filled states and at the Fermi level can be too high."], "structure": {"cell": {"a": 6.675, "b": 3.8, "c": 6.734, "beta": 108.97}, "sites": [["Sc", "2m", 0.2447, 0, 0.7436], ["Sc", "2n", 0.2512, 0.5, 0.2574], ["Ge", "1a", 0, 0, 0], ["As", "1e", 0.5, 0.5, 0], ["As", "1g", 0.5, 0, 0.5], ["P", "1f", 0, 0.5, 0.5]], "relaxed_in": "r²SCAN", "starting_structure": "a calculated one from the Alexandria database"}, "values": {"filled_shells": {"Sc 3d": {"electrons_per_atom": 1.8, "centre_eV": -1.98, "lower_mark_eV": null, "upper_mark_eV": -0.5}, "Ge 4s": {"electrons_per_atom": 1.5, "centre_eV": -7.89, "lower_mark_eV": -8.2, "upper_mark_eV": -6.3}, "Ge 4p": {"electrons_per_atom": 3.2, "centre_eV": -1.42, "lower_mark_eV": -3.5, "upper_mark_eV": -0.3}, "As 4s": {"electrons_per_atom": 1.6, "centre_eV": -10.42, "lower_mark_eV": -11.1, "upper_mark_eV": -9.2}, "As 4p": {"electrons_per_atom": 4.0, "centre_eV": -2.31, "lower_mark_eV": -3.8, "upper_mark_eV": -1.0}, "P 3p": {"electrons_per_atom": 4.1, "centre_eV": -2.38, "lower_mark_eV": -3.8, "upper_mark_eV": -1.1}}, "states_at_the_fermi_level_per_eV_per_atom": 0.27, "mean_states_per_eV_per_atom_in_ranges_from_the_fermi_level": {"−1.5 to 0 eV": 0.66, "−0.3 to 0 eV": 0.38, "0 to 0.3 eV": 0.24, "0 to 1.5 eV": 0.21}, "shares_at_the_fermi_level_percent": {"Sc 3d": 45, "Ge 4p": 31, "As 4p": 16, "P 3p": 5, "the rest": 2}, "states_at_the_fermi_level_per_eV_per_atom_of_its_element": {"Sc 3d": 0.24, "Ge 4s": 0.003, "Ge 4p": 0.66, "As 4s": 0.003, "As 4p": 0.17, "P 3p": 0.11}}, "ground_state": {"method": "r²SCAN", "program": "our DFT code", "energy_above_hull_meV_per_atom": 79, "magnetic_order": "none"}, "notes_on_the_results": {"notes": ["Part of Sc 3d lies far down, among the s bands, which pull its lower mark down to −6.7 eV, so that isn't given as a value.", "Within 1.5 eV of the Fermi level the density of states, per eV and atom and averaged over about 0.1 eV, is highest (1.39) at the lower end of that range. Within 1.5 eV of the Fermi level it is lowest (0.12) at +0.65 eV."]}, "run_times": {"this_property": ["Our DFT code, r²SCAN single point with density of states (8 atoms, 324 k-points, 2,057-point k-mesh for the density of states): 35 s on 16 vCPUs (AMD EPYC)."]}}